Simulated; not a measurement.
{"formula": "Ag2In2Te3Se", "space_group": "C2", "property": "electronic permittivity and Born charges", "method": {"name": "HSE06 perturbation theory, with the ions held, on the structure from r²SCAN+rVV10", "program": "dft", "known_error": "In our tests of HSE06 on 19 crystals without moments, the electronic permittivity was typically 2% from the measured one, and at worst 35% too low."}, "notes": ["The structure's stability wasn't tested in HSE06.", "The remaining notes are on the crystal's structure and ground state.", "The ground state's two gaps alone don't show whether spin–orbit coupling has inverted the bands.", "r²SCAN+rVV10 puts Cu's and Ag's filled d levels too high, so such a compound's gap is typically 0.6 to 1.1 eV too narrow, and can close.", "With spin–orbit coupling a gap in r²SCAN+rVV10 is usually too narrow, unless the bands are inverted, so it needn't be nearer the real one than the gap without."], "caution": "Some of these results are doubtful; see the notes after them.", "values": {"electronic_permittivity": null, "refractive_index": null, "principal_refractive_indices": null, "birefringence": null, "reflectance_below_the_gap": null, "electronic_polarisability_Å3_per_formula_unit": null, "electronic_permittivity_tensor": null, "born_charges_e": null}, "structure": {"cell": {"a": 13.976, "b": 6.409, "c": 6.364, "beta": 116.45}, "sites": [["Ag", "4c", 0.1182, 0, 0.8542], ["In", "4c", 0.1224, 0.4797, 0.381], ["Te", "2a", 0, 0.739, 0], ["Te", "4c", 0.2503, 0.7358, 0.7579], ["Se", "2b", 0, 0.2464, 0.5]], "relaxed_in": "r²SCAN+rVV10", "starting_structure": "a calculated one from the Open Quantum Materials Database"}, "ground_state": {"method": "r²SCAN+rVV10", "program": "dft", "energy_above_hull_meV_per_atom": 6, "magnetic_order": "none"}, "notes_on_the_results": {"notes": ["The numbers that follow are only as calculated, and are too unsure to count as results. The response to a field didn't converge with the k-points of our usual mesh, and no finer one was run.", "Electronic permittivity ε∞, with the ions held: 7.58 along b, and from 7.60 to 7.69 in the plane of a and c, with a mean of 7.62. Well below the gap and above the vibrations, the mean gives a refractive index of 2.761, and the birefringence is 0.020.", "Born charges in e, as means over directions: Ag +1.19, In +2.81, Te1 −1.87 (principal values −2.49, −1.72 and −1.39), Te2 −1.88 (principal values −2.55, −1.67 and −1.42), Se −2.37 (principal values −3.14, −2.15 and −1.83).", "Where the gap without exact exchange is narrow or closed, as it is here, HSE06's electronic permittivity can be far off.", "Spin–orbit coupling may invert the bands, and these values, which leave it out, could then be far off."]}, "run_times": {"this_property": ["HSE06 single point (8 atoms, 32 k-points): 74 s on 16 vCPUs (AMD EPYC).", "HSE06 DFPT permittivity and Born charges with their ground state (8 atoms, 32 k-points): 13 min on 16 vCPUs (AMD EPYC).", "Together these used 3.9 vCPU-hours."]}}